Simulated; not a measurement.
{"formula": "Ni3Sn4", "space_group": "C2/m", "property": "dilute substitutional solute", "of": {"solute": "Nb"}, "method": {"name": "r²SCAN supercell, relaxed in a fixed cell and corrected for its strain", "program": "dft", "known_error": "In pure non-magnetic metals, plain r²SCAN missed 22 measured heats of solution by 0.13 eV on average and up to 0.5, 32 changes of volume by 0.6 Å³ and up to 3.8, with transition metals' the worst, and 18 bindings with a vacancy by 0.07 eV and up to 0.2, and all three heats at saturation were 0.3 to 0.7 eV too high; no compound was checked."}, "notes": ["One atom of Nb took the place of one of Sn or Ni in a supercell of 56 atoms that repeats every 9.6 Å, and the atoms were relaxed in the fixed cell. Each of four unlike sites was calculated.", "No site between the atoms was calculated. Each relaxation kept its starting symmetry, so a lower form with less would have been missed. Zero-point motion and the entropy of vibrations are left out.", "An element's sites are numbered in the order in which the structure lists them.", "The values leave out spin–orbit coupling.", "The remaining notes are on the crystal's structure and ground state.", "r²SCAN puts grey tin, the reference for Sn, about 0.1 eV per atom too far below white tin, the metal (against the real difference in Mehl et al., arXiv:2010.07168). So a metal's formation energy can be about 0.1 eV too high for each Sn atom, as our fit to measured intermetallics also finds, with a wide scatter. That changes its energy above the hull only where elemental Sn is a competing phase."], "values": {"replaces": "Sn", "site": ["Sn", "4i", 0.4274, 0, 0.6864], "heat_of_solution_from_its_element_eV": 0.72, "chemical_potential_of_the_replaced_atom_for_that_heat_from_its_element_eV": 0.0, "heat_of_solution_at_saturation_eV": 1.23, "change_of_volume_Å3_per_solute_atom": -4.6}, "structure": {"cell": {"a": 12.181, "b": 4.06, "c": 5.2, "beta": 105.09}, "sites": [["Ni", "2a", 0, 0, 0], ["Ni", "4i", 0.2154, 0, 0.3362], ["Sn", "4i", 0.1722, 0, 0.8126], ["Sn", "4i", 0.4274, 0, 0.6864]], "relaxed_in": "r²SCAN", "starting_structure": "a measured one from the Crystallography Open Database"}, "ground_state": {"method": "r²SCAN", "program": "dft", "energy_above_hull_meV_per_atom": 7, "magnetic_order": "none"}, "notes_on_the_results": {"notes": ["Its heat of solution on Sn2 is 0.72 eV, counted from bcc Nb (space group Im-3m). That is for the growth of the host that favours the solute most, with a chemical potential, counted from the element at 0 K, of 0.00 eV for Sn, in equilibrium with solid NiSn. It would be 0.75 eV on Sn1, 0.94 eV on Ni2 and 1.70 eV on Ni1, in the growth that favours each. At saturation the heat on Sn2 is 1.23 eV, with chemical potentials, counted from the elements at 0 K, of −0.51 eV for Nb and 0.00 eV for Sn, in equilibrium with solid NiSn and solid Nb₄Ni₅Sn₅ from OQMD. That heat depends on how stable solid Nb₄Ni₅Sn₅ really is, for which only a predicted structure was used. The higher that is, the less dissolves.", "Relaxing moves the nearest atoms: 5 Ni by 0.04 Å inwards on average; 1 Sn by 0.08 Å inwards. By the cell's stress and the host's bulk modulus, each atom of Nb would shrink the crystal by 4.6 Å³, or 26% of a mean atom's volume. The Nb has next to no moment."]}, "run_times": {"this_property": ["Choice of a supercell: 3 s on 16 vCPUs (AMD EPYC).", "r²SCAN single point, 11 runs: from 24 s (7 atoms, 1,440 k-points) to 4.3 min (56 atoms, 180 k-points) on 16 vCPUs (AMD EPYC), summing to 23 min.", "r²SCAN relaxation in a fixed cell, 8 runs (56 atoms, 18 k-points): from 33 s (4 steps) to 87 s (7 steps) on 16 vCPUs (AMD EPYC), summing to 8.3 min.", "Together these used 8.4 vCPU-hours.", "Its runs, timed or not, include those on the perfect crystal, but not any shared ones behind its elements' energies and its competing phases."]}}